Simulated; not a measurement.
{"formula": "Rb2Pt3US6", "space_group": "Fmmm", "property": "orbital make-up of the electronic states", "method": {"name": "r²SCAN, with Löwdin's projections of the states", "program": "our DFT code", "known_error": "In our tests on 61 crystals, our DFT code and VASP agreed within 0.05 eV on a centre and 1 point on a share nine times in ten, but another choice of orbitals often changes a share by 10 to 60% of itself, and typically moves a centre by 0.1 eV, or by 0.3 for an early metal's d and 0.7 for a metal's p."}, "notes": ["Our DFT code projects the states on free atoms' orbitals, made orthogonal by Löwdin's method, and our own script averages over energy, so counts and shares are approximate.", "A shell's centre is the mean energy of the middle 80% of its filled states, over all its element's atoms, and its marks are the means around their 10% and 90% points. Its count includes its share of the bonds, so a formally empty shell has one too.", "Energies are from the valence-band top, and states are counted down to −12 eV, or −17 for Rb 4p, U 6d and S 3p. A shell may have gaps between its marks, so its centre is a mean and needn't be a level. Weight in a distant band can pull a mark far out, and the centre too.", "In reality the 5f states of U are much changed by spin–orbit coupling and by correlation, which are left out, so their figures are only a rough guide.", "The shares of the highest filled and the lowest empty state are means over any states that are degenerate with them. Those within 0.3 eV can differ, since a flatter band nearby can outweigh that state.", "The rest of the states lies in shells that aren't named, such as most elements' outer s, or in no orbital, as between the atoms. Most metals' empty p shells aren't projected on, so their neighbours' counts and shares take in part of that weight.", "The d shell of U is wide enough to take in part of the neighbours' states, so its weight in the filled states can be too high.", "These states are calculated without spin–orbit coupling, which would split Pt 5d and Rb 4p, and could mix or swap the make-up of the band edges.", "The remaining notes are on the crystal's structure and ground state.", "A partly filled 5f shell has several states in r²SCAN, and a calculation can end in one that is up to 0.1 eV per atom above the lowest, with another gap and another ranking of the magnetic orders.", "The ground state's moments on uranium are the spins alone, without the orbital moments that spin–orbit coupling brings. The real moments on uranium, and their order, may be quite different, or they may vanish.", "r²SCAN puts the filled 5f levels of uranium too high and the empty ones too low, so the real gap may be much wider than r²SCAN's.", "The ground state's two gaps alone don't show whether spin–orbit coupling has inverted the bands.", "With spin–orbit coupling a gap in r²SCAN is usually too narrow, unless the bands are inverted, so it needn't be nearer the real one than the gap without.", "r²SCAN can choose the wrong magnetic order, or give one to a crystal that really has none."], "caution": "The crystal's structure or ground state is in some doubt; see the notes after the results.", "structure": {"cell": {"a": 9.819, "b": 14.603, "c": 17.011}, "sites": [["Rb", "8f", 0.25, 0.25, 0.25], ["Rb", "8h", 0, 0.1868, 0], ["Pt", "8g", 0.3265, 0, 0], ["Pt", "16n", 0.1633, 0, 0.1609], ["U", "8i", 0, 0, 0.3333], ["S", "16m", 0, 0.1092, 0.2001], ["S", "32p", 0.1943, 0.1098, 0.3997]], "relaxed_in": "r²SCAN", "starting_structure": "a measured one from the Crystallography Open Database"}, "values": {"filled_shells": {"Rb 4p": {"electrons_per_atom": 6.0, "centre_eV": -11.41, "lower_mark_eV": -11.5, "upper_mark_eV": -11.3}, "Pt 5d": {"electrons_per_atom": 8.6, "centre_eV": -3.29, "lower_mark_eV": -5.8, "upper_mark_eV": -1.2}, "U 6d": {"electrons_per_atom": 2.5, "centre_eV": null, "lower_mark_eV": null, "upper_mark_eV": -1.7}, "U 5f": {"electrons_per_atom": 2.8, "centre_eV": -0.82, "lower_mark_eV": -3.1, "upper_mark_eV": -0.1}, "S 3p": {"electrons_per_atom": 4.6, "centre_eV": -3.61, "lower_mark_eV": -6.1, "upper_mark_eV": -1.2}}, "shares_within_0.3_eV_of_the_valence_band_top_percent": {"U 5f": 81, "S 3p": 14, "Pt 5d": 3, "the rest": 2}, "shares_within_0.3_eV_of_the_conduction_band_bottom_percent": {"U 5f": 73, "S 3p": 11, "Pt 5d": 10, "U 6d": 4, "the rest": 2}, "shares_of_the_highest_filled_state_percent": {"U 5f": 82, "S 3p": 15, "Pt 5d": 1, "the rest": 2}, "shares_of_the_lowest_empty_state_percent": {"U 5f": 70, "Pt 5d": 12, "S 3p": 11, "U 6d": 5, "the rest": 2}, "other_spins_edge_below_the_valence_band_top_eV": 0.68, "other_spins_edge_above_the_conduction_band_bottom_eV": 0.64, "top_and_bottom_have_opposite_spins": false}, "ground_state": {"method": "r²SCAN", "program": "our DFT code", "energy_above_hull_meV_per_atom": 0, "magnetic_order": "ferromagnetic", "kind_of_order_is_decided_in_this_method": false}, "notes_on_the_results": {"notes": ["Part of U 6d lies far down, among the s bands, which pull its lower mark down to −13.5 eV, and can pull its centre too, which comes out at −5.06 eV, so neither is given as a value.", "The highest energy at which Rb 4p holds most of the states is −11.17 eV, and the next band begins 4.25 eV above that.", "The remaining notes are on the crystal's structure and ground state.", "The magnetic order is undecided, since the lowest states are too close to rank with confidence.", "The gap depends on the order: in r²SCAN and on the same k-points, another state, with opposed spins and no net moment, has a gap that is 0.06 eV wider."]}, "run_times": {"this_property": ["Our DFT code, r²SCAN single point with density of states (24 atoms, 4×4×4 k-mesh, 8×8×8 k-mesh for the density of states, spin-polarised): 2.5 min on 16 vCPUs (AMD EPYC)."]}}